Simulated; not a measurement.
{"step": "BN* → B* + N*", "face": "Mo(321)", "about": "Part of a survey of atoms and small clusters of C, B, Si and P, some with N or O, which a precursor or co-reactant might leave in the thermal atomic layer deposition of Mo on itself. The slab was cut from the crystal at rev-vdW-DF2's lattice (a = 3.149 Å), and is 8.2 Å thick, with its lowest 45% of atoms held. It has narrow (110) terraces, between close-packed steps. In rev-vdW-DF2's tests of this slab with Cl, CO and an adatom, a finer k-mesh than the energies' moved an energy of adsorption by up to 0.02 eV (0.9%), a wider cell (where the site was the same) by 0.010 eV (0.5%), and more held layers by 0.007 eV (0.4%), where the percentages are of those energies' mean size.", "method": "Plane-wave PAW DFT in our DFT code. rev-vdW-DF2 made the structures and vibrations, from starts that learned potentials proposed, and r²SCAN+rVV10, optB88-vdW and RPBE are single points on those structures. optB88-vdW is close kin to rev-vdW-DF2, so their agreement shows little, and RPBE has no dispersion, so it binds large fragments too weakly. A star marks what is adsorbed. Each fragment is alone in its cell on a clean face, where a film that grows is crowded and rough. Energies are electronic, with no zero-point energy unless they say so. The slab is Mo66, with its lowest 30 atoms held, in a cell of 1.11 nm² by 22.5 Å, with a dipole correction. Its k-mesh is 2×2 shifted for structures and 3×3 for energies, which are extrapolated from a Gaussian smearing of 0.2 eV. Each energy had a search for lower electronic states. rev-vdW-DF2's also tested for a magnet, and the other methods have spin only where it found one. Wavenumbers are with the slab held still, so by the reduced mass the stretch of a bond to one of its atoms is too low, by up to about half where that atom is much the lighter. Reactants and products are each at their lowest found, and apart, from runs that aren't among those timed here. Atoms count as bonded within 1.22 times the sum of their covalent radii plus 0.1 Å, and hollows of different stacking aren't told apart.", "search": "The learned potential PET-MAD began 18 scans and 40 guesses with the bonds half made, and refined the lowest, which it also tried at 24 other places. Another learned potential climbed from 32 copies of the lowest tops. DFT tried 2 of the lowest paths, and a lower one may exist. Moves between sites and conformers are taken to be faster than the step. One calculator jumped between all these structures, which is the likely cause of any warning on its trajectory's energy.", "known_errors": ["Against 15 barriers of small molecules on Ru, Rh, Ir and NiAl, derived from measurements (three are those of functionals that match molecular beams, one of them RPBE), the mean absolute error was 0.41 eV (46% of the mean size) in rev-vdW-DF2, 0.50 (55%) in r²SCAN+rVV10, 0.35 (39%) in optB88-vdW and 0.16 (18%) in RPBE. On average rev-vdW-DF2 put the 7 from the gas 0.56 eV (77%) too low, the 5 splittings on the surface 0.29 eV (31%) too low and the 3 recombinations 0.28 eV (22%) too high. In rev-vdW-DF2, 29 differences between them of over 0.2 eV (0.87 on average) were 58% off, and 86% had the right sign. So rev-vdW-DF2 missed our pass mark (0.2 eV and 25%, with differences under 50% off and 85% right in sign). RPBE met it. Trends between faces are barely tested. No measured case had a halogen, a precursor or a large ligand, or was on Mo or a silicide.", "No measured case had B, Si, P, a bare cluster or a C–C scission, and the error in an energy of formation grows with each atom.", "A random 162 steps were searched again on PET-MAD alone, about three times as hard and from another seed. In rev-vdW-DF2 its top was over 0.1 eV lower (about 14% of a typical barrier) in 24, and that much higher in 11. Only 10 of the lower ones were converged saddles that lead to the products, and those were at most 0.5 eV lower.", "As a test of the program alone, VASP made r²SCAN+rVV10 single points on the same structures for 1099 steps of smaller fragments without spin. Its barriers differed from our DFT code's by a mean 0.004 eV (0.6% of their mean size), and by at most 0.03."], "outcome": "The top is a saddle that was converged on DFT's forces, with a negative curvature along its mode. DFT relaxations from its two sides gave the structures before and after it. Those could stop at 0.05 eV/Å, so either may be a shelf and no true minimum.", "top_above_the_reactants_eV": {"rev-vdW-DF2": 1.52, "r²SCAN+rVV10": 1.62, "optB88-vdW": 1.57, "RPBE": 1.52, "range": "0.10 eV, 6% of their mean size (0.10 eV without RPBE)"}, "reaction_energy_eV": {"rev-vdW-DF2": 0.65, "r²SCAN+rVV10": 0.63, "optB88-vdW": 0.66, "RPBE": 0.55, "range": "0.11 eV, 18% of their mean size (0.03 eV without RPBE)", "signs": "agree"}, "rates": {"about": "By transition-state theory, at kT/h over the highest in free energy of the top and the two sides, with no tunnelling, diffusion or count of equivalent paths. Where two fragments meet, a constant is per site, and is to be multiplied by both coverages. The adsorbate's atoms vibrate harmonically on a rigid slab, with imaginary modes and those under 50 cm⁻¹ raised to that, which understates the entropy of what is loosely bound.", "°C": [200, 300, 400], "forward": {"rev-vdW-DF2_zero_point_change_to_the_top_eV": -0.06, "rev-vdW-DF2_prefactor_over_the_top_at_300_°C_per_s": "8.7e+12", "log10_rate_constant_per_s": {"rev-vdW-DF2": [-2.6, 0.2, 2.1], "r²SCAN+rVV10": [-3.7, -0.7, 1.4], "optB88-vdW": [-3.1, -0.3, 1.7], "RPBE": [-2.7, 0.1, 2.1], "range": [1.1, 0.9, 0.7], "range_without_RPBE": [1.1, 0.9, 0.7]}}, "backward": {"rev-vdW-DF2_zero_point_change_to_the_top_eV": -0.03, "rev-vdW-DF2_prefactor_over_the_top_at_300_°C_per_s": "9.0e+12", "log10_rate_constant_per_s": {"rev-vdW-DF2": [4.0, 5.6, 6.7], "r²SCAN+rVV10": [2.7, 4.5, 5.8], "optB88-vdW": [3.6, 5.2, 6.4], "RPBE": [2.9, 4.7, 5.9], "range": [1.3, 1.1, 0.9], "range_without_RPBE": [1.3, 1.1, 0.9]}}}, "in_rev-vdW-DF2": {"apart": {"BN*": "B to 4 Mo; N to 3 Mo", "B*": "B to 4 Mo", "N*": "N to 3 Mo"}, "along_the_path": {"before": {"eV_against_the_top_on_the_structures_mesh": -1.5, "parting_B1–N2_Å": 1.41, "bonded": "B to 4 Mo; N to 3 Mo"}, "top": {"eV_against_the_top_on_the_structures_mesh": 0.0, "parting_B1–N2_Å": 2.03, "bonded": "B to 6 Mo; N to 4 Mo"}, "after": {"eV_against_the_top_on_the_structures_mesh": -0.29, "parting_B1–N2_Å": 2.81, "bonded": "B to 4 Mo; N to 4 Mo"}}, "at_the_top": {"bonds_to_the_slab_Å": {"B1–Mo(s)": [2.18, 2.34, 2.38, 2.51, 2.71, 2.77], "N2–Mo(s)": [2.02, 2.04, 2.18, 2.21]}, "bader_charge_e": -1.71, "bader_charges_e": {"B1": -0.45, "N2": -1.26}, "work_function_eV": {"clean": 4.45, "with_it": 4.57}, "d_band_centre_of_the_bonded_atoms_when_clean_eV": -0.2, "largest_move_of_a_slab_atom_Å": 0.33, "wavenumbers_cm-1": "330i 269 308 427 481 546", "structure_Å": "B1 0.00 0.00 0.21; N2 -1.48 1.38 0.06; Mo(s) 1.14 -1.53 -1.43; Mo(s) -0.90 0.31 -1.75; Mo(s) -0.03 2.66 -0.59; Mo(s) 1.99 0.87 -0.67; Mo(s) -0.89 -2.20 0.02; Mo(s) -2.69 -0.23 0.06; Mo(s) -2.89 2.26 -1.40"}}, "run_times": ["a search for a fragment's poses with the learned potential PET-MAD (68 atoms): 82 s on 16 vCPUs (AMD EPYC).", "a search for a step's saddles with the learned potential PET-MAD (68 atoms): 332 s on 16 vCPUs (Intel Xeon).", "rev-vdW-DF2 search for a saddle and its ends in our DFT code, with the learned potential PET-MAD choosing the steps (68 atoms): 598 s on 16 vCPUs (AMD EPYC).", "rev-vdW-DF2 relaxation of a slab in our DFT code (66 atoms): 29 s on 16 vCPUs (AMD EPYC).", "rev-vdW-DF2 single point on a slab in our DFT code, with a search for lower electronic states, 3 runs (66 to 68 atoms): 15 to 451 s each on 16 vCPUs (AMD EPYC).", "r²SCAN+rVV10 single point on a slab in our DFT code, with a search for lower electronic states, 2 runs (66 to 68 atoms): 109 to 136 s each on 16 vCPUs (AMD EPYC).", "optB88-vdW single point on a slab in our DFT code, with a search for lower electronic states, 2 runs (66 to 68 atoms): 31 to 75 s each on 16 vCPUs (AMD EPYC, Intel Xeon).", "RPBE single point on a slab in our DFT code, with a search for lower electronic states, 2 runs (66 to 68 atoms): 29 to 74 s each on 16 vCPUs (AMD EPYC, Intel Xeon).", "searches for saddles and their ends with a learned potential, and not DFT (68 atoms): 17 s on one shared H100.", "rev-vdW-DF2 force constants of an adsorbate by finite differences in our DFT code (68 atoms): 274 s on 16 vCPUs (Intel Xeon)."]}